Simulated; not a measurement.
{"formula": "K2BaCu(NO2)6", "space_group": "Fmmm", "property": "Bader charges", "method": {"name": "r²SCAN+U (U = 3 eV on Cu), with Bader's analysis of the density", "program": "our DFT code", "known_error": "In our tests on over 100 crystals, our DFT code's and VASP's mean charges of an element differed by 0.01 e in the median, and by about 0.3 e at most, in perchlorates, where our DFT code's match a calculation with all the electrons."}, "notes": ["Sites are numbered by element in the order of the structure's list, and are given only where an element's atoms differ by 0.05 e or more.", "A Bader charge is not an oxidation state: in a salt it's usually smaller, and in an alloy it also counts how the atoms share the space.", "Our own script averages the atoms' charges, and gives any maximum of the density on a bond between two like atoms of a non-metal or metalloid to those atoms.", "The remaining notes are on the crystal's structure and ground state.", "In our tests on ten oxides and oxychlorides of divalent Cu, the gap in r²SCAN with a U missed measured ones by 0.4 eV on average, and was from 1.0 too narrow to 0.4 too wide.", "r²SCAN+U can choose the wrong magnetic order, or give one to a crystal that really has none."], "caution": "The crystal's structure or ground state is in some doubt; see the notes after the results.", "structure": {"cell": {"a": 10.641, "b": 10.69, "c": 11.196}, "sites": [["K", "8f", 0.25, 0.25, 0.25], ["Ba", "4a", 0, 0, 0], ["Cu", "4b", 0, 0, 0.5], ["N", "8g", 0.3088, 0, 0], ["N", "8h", 0, 0.3089, 0], ["N", "8i", 0, 0, 0.2939], ["O", "16m", 0, 0.0998, 0.2351], ["O", "16n", 0.2491, 0, 0.0955], ["O", "16o", 0.1005, 0.2494, 0]], "relaxed_in": "r²SCAN+U (U = 3 eV on Cu)", "starting_structure": "a measured one from the Crystallography Open Database"}, "values": {"mean_charges_e": {"K": 0.93, "Ba": 1.66, "Cu": 1.08, "N": 0.47, "O": -0.62}, "charges_of_unlike_sites_e": {"O1": -0.65, "O2": -0.6, "O3": -0.6}, "mean_basin_volumes_Å3": {"K": 22.4, "Ba": 22.3, "Cu": 9.7, "N": 8.2, "O": 16.0}}, "ground_state": {"method": "r²SCAN+U", "program": "our DFT code", "energy_above_hull_meV_per_atom": 156, "magnetic_order": "ferromagnetic", "kind_of_order_is_decided_in_this_method": false}, "notes_on_the_results": {"notes": ["The remaining notes are on the crystal's structure and ground state.", "The magnetic order is undecided, since the lowest states are too close to rank with confidence. The spins lie 7.5 Å or more apart and hardly couple, so they would be paramagnetic at all but the lowest temperatures.", "The gap depends on the order: in r²SCAN+U and on the same k-points, another state, with opposed spins and no net moment, has a gap that is 0.07 eV wider."]}, "run_times": {"this_property": ["Our DFT code, r²SCAN+U single point with Bader charges (22 atoms, 128 k-points, spin-polarised): 31 s on 16 vCPUs (AMD EPYC)."]}}